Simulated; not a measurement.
{"formula": "La6As2N", "space_group": "P2_1/c", "property": "magnetic ground state among collinear orders", "method": {"name": "r²SCAN+rVV10", "program": "dft", "known_error": "On metals with no moment on V to Ni or in an f shell in our tests, it told rightly whether a magnet has a net moment or is an antiferromagnet in 4 of 7, gave moments to 7 of 18 that have no magnetic order, and made weak magnets' moments several times too large. Its competing phases and elements may have used any of our builds. Put on one zero, their energies agreed within 0.13 meV per atom in nine of ten, but about one magnetic run in fifty ended in another state."}, "notes": ["The moments are spins alone, and a site's is that within a sphere whose radius is about 0.4 of its atom's shortest bond.", "A label such as La1 counts that element's sites, in the structure's order."], "caution": "Some of these results are doubtful; see the notes after them.", "values": {"magnetic_order": "antiferromagnetic", "kind_of_order_is_decided_in_this_method": true, "net_moment_μB_per_formula_unit": 0.0, "site_moments_μB": {"La1": [0.08, -0.08, 0.03, -0.03], "La2": [0.05, -0.05, 0.01, -0.01], "La3": [0.2, -0.2], "As": [0.02, -0.02, 0.0], "N": [0.02, -0.02]}}, "structure": {"cell": {"a": 6.647, "b": 7.841, "c": 11.73, "beta": 122.76}, "sites": [["La", "4e", 0.109, 0.0295, 0.2435], ["La", "4e", 0.1896, 0.706, 0.0528], ["La", "4e", 0.3861, 0.1708, 0.0466], ["As", "4e", 0.3217, 0.1166, 0.7488], ["N", "2a", 0, 0, 0]], "relaxed_in": "r²SCAN+rVV10", "starting_structure": "a calculated one from the Alexandria database"}, "ground_state": {"method": "r²SCAN+rVV10", "program": "dft", "energy_above_hull_meV_per_atom": null}, "notes_on_the_results": {"notes": ["The spin density's absolute value adds up to 3.65 μB per formula unit, and the moments within atomic spheres, without their signs, to 0.62. Before it's relaxed, this state lies 13.8 meV per atom below the one without spin. Another pattern of the spins is too close in energy to rank, so the pattern is in doubt, and with it the bands near the Fermi level. DFT often gives a metal weak moments that the real one lacks, so this one's may not be real.", "This is the lowest state found from 19 collinear starts. The lowest ferrimagnetic state lies 2.4 meV per atom above this one, with the full k-points and before either is relaxed.", "In its magnetic order, a distortion shifts atoms by up to 0.02 Å, which is averaged out in the structure that is given.", "The energy above the hull has no value, since the competing phases weren't searched for spins that no one atom holds, which could lower them too."]}}